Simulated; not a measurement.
{"formula": "CuZn2GaSe4", "space_group": "I-42m", "property": "point defect", "of": {"defect": "Cu vacancy"}, "method": {"name": "HSE06 supercell at one k-point, with the atoms held where r²SCAN left them after a search in PBEsol, and corrected for its size", "program": "VASP 6.6.1, with our DFT code for the band gap and the permittivities, and pydefect 0.10.1 for the correction", "known_error": "This sort of defect wasn't checked systematically, but donors' levels deeper than 0.1 eV were 0.3 eV from measured ones on average, and anion vacancies' 0.5 eV."}, "notes": ["Charges from +1 to −1 were calculated, in a supercell of 48 atoms whose images lie 10.5 Å apart. There, at one mean-value k-point, away from Γ, VASP relaxed six defect structures with PBEsol, and then, with r²SCAN, the best at each charge that the defect held. A relaxation stops, often at its first step in the second functional, once it is predicted to gain under 4 meV more in the first or 8 meV in the second, and that gain is counted. One that runs out of steps may have up to 50 meV left. The size correction (after Kumagai and Oba) uses a static permittivity of 10.3 to 10.5 by axis.", "A shallow level's depth isn't the hybrid's own, since the model takes its mass and permittivity from the study in r²SCAN.", "The remaining notes are on the crystal's structure and ground state.", "r²SCAN puts Cu's and Ag's filled d levels too high, so such a compound's gap is typically 0.6 to 1.1 eV too narrow, and can close."], "caution": "Some of these results are doubtful; see the notes after them.", "structure": {"cell": {"a": 5.641, "c": 11.197}, "sites": [["Cu", "2a", 0, 0, 0], ["Zn", "4d", 0, 0.5, 0.25], ["Ga", "2b", 0, 0, 0.5], ["Se", "8i", 0.2492, 0.2492, 0.1226]], "relaxed_in": "r²SCAN", "starting_structure": "a calculated one from the Materials Project"}, "values": {"host_band_gap_eV": 1.8, "stable_charges": [0, -1], "transition_levels": [{"charges": "0/-1", "above_valence_band_eV": 0.06, "below_conduction_band_eV": 1.74, "kind": "shallow acceptor"}]}, "ground_state": {"method": "r²SCAN", "program": "our DFT code", "energy_above_hull_meV_per_atom": 4, "magnetic_order": "none"}, "notes_on_the_results": {"notes": ["VASP then ran HSE06 on two of the defect's structures and on the perfect cell, with the atoms held. Those are the states that were stable in r²SCAN or might become so, and the hybrid hasn't tested any other charge. The valence-band top is the perfect cell's highest level, moved by r²SCAN's step from its k-point to the true top, and the gap of 1.8 eV is HSE06's by our DFT code.", "As the Fermi level rises through the gap, the defect's charge goes from 0 to −1. (0/−1) is shallow: no deeper state of its hole was found, and a hydrogen-like model with a calculated band mass of 0.48 free-electron masses binds it by roughly 0.06 eV. No positive state was found to be stable in the gap.", "Counting from the valence-band top, the study from r²SCAN's energies, in the same gap, has (0/−1) shallow, about 0.06 eV from the valence-band top by a hydrogen-like model.", "At a charge of −1, its 4 nearest Se (at first 2.42 Å away) move about 0.1 Å inwards.", "In HSE06 some of the charge is in a band at a charge of 0, so that state is left out.", "These further numbers aren't settled. A state at a charge of 0 isn't counted, since some of the charge is in a band. If it is counted, then by HSE06's own states, at 0 and −1, (0/−1) lies 0.11 eV above the valence-band top. The energy of so spread a hole depends on the cell. At its one k-point, the perfect crystal's highest filled level lies 0.15 eV below the valence-band top, and the hole gains up to 0.12 eV by exchange with itself."]}, "run_times": {"this_property": ["Our DFT code, r²SCAN single point (8 atoms, 75 k-points): 8 s on 4 vCPUs (Intel Xeon 6975P-C).", "Our DFT code, HSE06 single point (8 atoms, 75 k-points): 33 s on 16 vCPUs (AMD EPYC).", "Our DFT code, r²SCAN single point with band energies (8 atoms, 5×5×5 k-mesh, bands at 4 k-points): 11 s on 4 vCPUs (AMD EPYC).", "Our DFT code, r²SCAN DFPT Γ-point phonons, permittivity and Born charges with their ground state (8 atoms, 147 k-points, 8×8×8 k-mesh for the density and further k-points of its own for the field's response): 67 s on 16 vCPUs (AMD EPYC).", "pydefect, finite-size charge corrections, 6 runs: 2 to 3 s each on 4 vCPUs (AMD EPYC), summing to 13 s.", "Its runs, timed or not, include those on the perfect crystal, and the semilocal search for the defect's structures."]}}